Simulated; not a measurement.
{"formula": "Sc2Mg2PtAuZn2", "space_group": "P-4m2", "property": "surface energy and work function", "of": {"face": "(0 0 1)", "terminations": ["AuZn, with ScMg at 1.67 Å beneath it as cut", "ScMg, with PtZn at 1.60 Å beneath it as cut"]}, "method": {"name": "r²SCAN on a slab", "program": "dft", "known_error": "In our r²SCAN tests, work functions were 0.2 eV too low on average and up to 0.7 (37 faces of 16 crystals), and five elements' mean surface energies within 21% of measurement; compounds' are untested."}, "notes": ["The surface stress is rough: in our test on one face of a metal, it went from 0.8 to 1.9 N/m with the mesh and the thickness.", "The cut breaks 9.4 Mg–Au (2.84 Å), 9.4 Mg–Zn (2.84 Å), 9.4 Sc–Au (2.86 Å), 9.4 Sc–Mg (3.35 Å), 9.4 Sc–Zn (2.86 Å), 4.7 Au–Zn (3.28 Å) and 4.7 Pt–Zn (3.28 Å) bonds per nm², for the two new faces together.", "The slab's two sides differ, so its energy and stress are their means, and any pair of numbers is in the order of the terminations.", "The slab is bare and stoichiometric. A learned potential (PET-OMat) chose its cut and starting positions, from which r²SCAN relaxed it, with its middle held. A reconstruction may have been missed, and no other thickness was tried.", "The values leave out spin–orbit coupling."], "structure": {"cell": {"a": 4.609, "c": 6.556}, "sites": [["Sc", "2g", 0, 0.5, 0.2425], ["Mg", "2g", 0, 0.5, 0.7535], ["Pt", "1a", 0, 0, 0], ["Au", "1c", 0.5, 0.5, 0.5], ["Zn", "1b", 0.5, 0.5, 0], ["Zn", "1d", 0, 0, 0.5]], "relaxed_in": "r²SCAN", "starting_structure": "a calculated one from the Open Quantum Materials Database", "slab": {"atoms": 16, "thickness_A": 13.1, "surface_cell": {"a": 4.61, "b": 4.61, "gamma": 90.0}}}, "values": {"mean_surface_energy_J_per_m2": 1.4, "work_function_eV": [4.28, 3.28], "mean_tensile_surface_stress_averaged_over_directions_N_per_m": 1.5, "outer_atoms_move_out_from_slab_middle_A": [{"Au": -0.11, "Zn": 0.15}, {"Sc": -0.06, "Mg": -0.04}]}, "ground_state": {"method": "r²SCAN", "program": "dft", "energy_above_hull_meV_per_atom": 28, "magnetic_order": "none"}, "notes_on_the_results": {"notes": ["Another cut of this face gives 1.43 J/m², as the mean of its two sides."]}, "run_times": {"this_property": ["The learned potential PET-OMat, first guess at the structure, which DFT may not use (8 atoms): 10 s on 4 vCPUs (Intel Xeon).", "The learned potential PET-OMat, screening and relaxations of candidate slabs, 3 runs (at most 112 atoms): from 24 s (1 face) to 4.4 min (13 faces) on 16 vCPUs, summing to 5.3 min.", "r²SCAN relaxation in a fixed cell, 4 runs (cell with vacuum): from 20 s (24 atoms, 48 k-points, 4 steps) to 1.9 min (32 atoms, 32 k-points, 6 steps) on 16 vCPUs, summing to 4.2 min.", "r²SCAN single point, 5 runs: from 34 s (16 atoms, 720 k-points) to 81 s (32 atoms, 72 k-points, cell with vacuum) on 16 vCPUs, summing to 4.3 min.", "r²SCAN single point, 3 runs (8 atoms): from 44 s (1,440 k-points) to 3.8 min (1,566 k-points) on 4 vCPUs (Intel Xeon), summing to 5.8 min.", "Together these used 4.1 vCPU-hours.", "These runs were for 4 cuts of its faces together."]}}